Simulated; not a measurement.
{"material": "KTa₀.₇₅Sb₀.₂₅O₃/Ba₀.₅Pb₀.₅GeO₃ on KTa₀.₇₅Sb₀.₂₅O₃(001)", "family": "junctions of perovskite oxides", "design": {"substrate": "KTa0.75Sb0.25O3", "face": "001", "first": "KTa0.75Sb0.25O3", "second": "Ba0.5Pb0.5GeO3"}, "method": "PAW at 520 eV. Each layer is relaxed in r²SCAN as a strained bulk crystal. Its band edges are those of a dielectric-dependent hybrid, which is PBE0 with its share of exact exchange set once to the inverse of the layer's electronic permittivity in r²SCAN. r²SCAN adds the shifts from a finer k-mesh and from spin–orbit coupling. The potentials at the atoms of an r²SCAN superlattice line up the two layers, whose middles are held while the interfaces relax, and the barriers are the mean of its two interfaces'.", "check_against_measurements": {"summary": "The barrier for holes was compared with five measured junctions (Schafranek et al., 2011; Treske et al., 2015; Baniecki et al., 2017; Kim et al., 2019; Hoffmann et al., 2026), which are too few for a verdict. Two of the five are photoemission values that their authors think 0.3 and 0.4 eV too small, and two more junctions were left out since laboratories disagree. Its mean error was 0.58 eV in a value, more than the measured values' mean size of 0.34 eV, and 0.43 eV in a change between two junctions, which beats predicting no change (0.73 eV) only through one of the five. Two barriers calculated as 1.1 eV were measured as 0.16 and 0.30 eV, and one calculated as −0.54 eV as 0.15 eV. HSE06, which hadn't been chosen beforehand, did better on the same five, with 0.37 eV in a value and 0.16 eV in a change. The barrier for electrons did worse than predicting no change, with a mean error of 1.2 eV on six junctions, whose values were derived from valence offsets and gaps, or from tunnelling fits that their authors call underestimates (Kim et al., 2017 and 2019; Cho et al., 2021). Alloys and the gaps are unchecked.", "properties": {"barrier for holes": {"bar": "missed, with too few cases, an error in a change of 0.43 eV, against a bar of 0.35 and 0.73 for predicting no change, and an error in a value of 0.58 eV, against a bar of 0.17", "least_change_taken_as_resolved": "0.75 eV"}}, "failed": {"barrier for electrons": "an error in a change of 0.83 eV, against a bar of 0.13 and 0.27 for predicting no change"}}, "no_result": "A layer has next to no gap in r²SCAN, so it has no permittivity to set the hybrid by.", "run_times": ["r²SCAN relaxation of a strained layer in the DFT code, 4 runs (20 atoms): 26 to 55 s each on 16 vCPUs (AMD EPYC, Intel Xeon).", "r²SCAN bands and permittivity of a strained layer in the DFT code (20 atoms): 357 s on 16 vCPUs (AMD EPYC).", "r²SCAN bands and permittivity of a strained layer in the DFT code, with no result: 14 s on 16 vCPUs (Intel Xeon).", "r²SCAN relaxation of the superlattice (120 atoms): 389 s on 16 vCPUs (Intel Xeon)."]}